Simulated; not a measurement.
{"series": "Knocking Si, kicked with any ligands of its own, off Si(100)-(2×1), with one H on each dimer atom, along the normal, after a modification (H replaced by F)", "what_changes": "the coverage, and with it the site", "about": "These values are gathered from the members' own records, and the series may have further members that aren't given here. A pair of members is compared in the methods that have both. The methods disagree on it if two put it in opposite orders, each by more than any stated margin, and it's otherwise too close to tell if one is within that margin. Signs are counted likewise. A percentage is null where the mean size is within the margin. Agreement between methods doesn't show that they're right.", "quantities": [{"quantity": "the least kick that takes it off, in eV", "methods_and_checks": ["Molecular dynamics in r²SCAN in VASP, on few k-points, with each threshold found to within 3%. Where surfaces are compared, each has one site, chosen for its few bonds to the host, and beside a foreign atom if any is. It needn't be the easiest site. A group's atoms all get the same velocity, and the threshold for a recoil of just one of them could be quite different. A sample was searched again in other functionals. Three thresholds in r²SCAN were checked against electron-beam damage. A threshold's largest part is the energy to free an atom, which was checked by 24 elements' cohesive energies, without zero-point or spin–orbit terms. In r²SCAN those are a mean of 0.36 eV (6%) off, and the differences between elements 0.51 eV (25%), of which 94% have the right sign. The three thresholds meet the marks that were set beforehand, but those differences miss theirs, of 20%, so a comparison between elemental solids is rough."], "members": [{"member": "none: SiH from atom 48, with 3 bonds to Si", "r²SCAN": 9.39}, {"member": "1 in the cell, or 0.8 per nm²: SiF from atom 68, with 3 bonds to Si", "note": "After a weaker kick it comes back while moving fast sideways, and might then bounce off.", "r²SCAN": 8.46}, {"member": "2 in the cell, or 1.7 per nm²: SiF from atom 51, with 3 bonds to Si", "note": "After a weaker kick it comes back while moving fast sideways, and might then bounce off.", "r²SCAN": 8.46}, {"member": "4 in the cell, or 3.4 per nm²: SiF from atom 48, with 3 bonds to Si", "note": "After a weaker kick it comes back while moving fast sideways, and might then bounce off.", "r²SCAN": 8.46}, {"member": "6 in the cell, or 5.1 per nm²: SiF from atom 48, with 3 bonds to Si", "note": "After a weaker kick it comes back while moving fast sideways, and might then bounce off.", "r²SCAN": 8.27}, {"member": "8 in the cell, or 6.8 per nm²: SiF from atom 48, with 3 bonds to Si", "r²SCAN": 8.16}]}, {"quantity": "the frozen removal energy, in eV", "methods_and_checks": ["In VASP, on few k-points. The energy to take the kicked atoms far away with every atom frozen, theirs and the slab's, as single points on the r²SCAN structure. The slab and the free atoms are each neutral, and each the lowest that a few starting spins led to. The other methods start from r²SCAN's electronic states, and only rVV10 has long-range dispersion. Nothing relaxes, so it's more than a desorption energy. It can't be measured."], "members": [{"member": "none: SiH from atom 48, with 3 bonds to Si", "r²SCAN": 7.1, "r²SCAN+rVV10": 7.25, "PBEsol": 7.16, "RPBE": 6.42, "HSE06": 7.18}, {"member": "1 in the cell, or 0.8 per nm²: SiF from atom 68, with 3 bonds to Si", "r²SCAN": 6.41, "r²SCAN+rVV10": 6.58, "PBEsol": 6.41, "RPBE": 5.7, "HSE06": 6.47}, {"member": "2 in the cell, or 1.7 per nm²: SiF from atom 51, with 3 bonds to Si", "r²SCAN": 6.41, "r²SCAN+rVV10": 6.58, "PBEsol": 6.41, "RPBE": 5.69, "HSE06": 6.47}, {"member": "4 in the cell, or 3.4 per nm²: SiF from atom 48, with 3 bonds to Si", "r²SCAN": 6.4, "r²SCAN+rVV10": 6.57, "PBEsol": 6.39, "RPBE": 5.68, "HSE06": 6.46}, {"member": "6 in the cell, or 5.1 per nm²: SiF from atom 48, with 3 bonds to Si", "r²SCAN": 6.33, "r²SCAN+rVV10": 6.5, "PBEsol": 6.31, "RPBE": 5.61, "HSE06": 6.4}, {"member": "8 in the cell, or 6.8 per nm²: SiF from atom 48, with 3 bonds to Si", "r²SCAN": 6.28, "r²SCAN+rVV10": 6.45, "PBEsol": 6.13, "RPBE": 5.46, "HSE06": 6.42}], "agreement": {"margin": 0.1, "all methods": {"on_each_member's_sign": {"agree": 6, "disagree": 0}, "on_each_pair's_order": {"agree": 5, "disagree": 0, "too_close_to_tell": 10}}, "r²SCAN+rVV10 against r²SCAN": {"on_each_member's_sign": {"agree": 6, "disagree": 0}, "on_each_pair's_order": {"agree": 8, "disagree": 0, "too_close_to_tell": 7}, "mean_difference": 0.167, "mean_absolute_difference_as_percent_of_the_mean_size": 2.6, "mean_absolute_difference_in_changes_between_members_as_percent_of_their_mean_size": 2.3}, "PBEsol against r²SCAN": {"on_each_member's_sign": {"agree": 6, "disagree": 0}, "on_each_pair's_order": {"agree": 8, "disagree": 0, "too_close_to_tell": 7}, "mean_difference": -0.02, "mean_absolute_difference_as_percent_of_the_mean_size": 0.6, "mean_absolute_difference_in_changes_between_members_as_percent_of_their_mean_size": 25.7}, "RPBE against r²SCAN": {"on_each_member's_sign": {"agree": 6, "disagree": 0}, "on_each_pair's_order": {"agree": 8, "disagree": 0, "too_close_to_tell": 7}, "mean_difference": -0.728, "mean_absolute_difference_as_percent_of_the_mean_size": 11.2, "mean_absolute_difference_in_changes_between_members_as_percent_of_their_mean_size": 16.8}, "HSE06 against r²SCAN": {"on_each_member's_sign": {"agree": 6, "disagree": 0}, "on_each_pair's_order": {"agree": 5, "disagree": 0, "too_close_to_tell": 10}, "mean_difference": 0.0783, "mean_absolute_difference_as_percent_of_the_mean_size": 1.2, "mean_absolute_difference_in_changes_between_members_as_percent_of_their_mean_size": 10.8}}}]}